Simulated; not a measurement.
{"title": "GeI₂ leaving (*Ge)₂GeI₂, on Ge(111), with one H on each top Ge atom (after 1 HI)", "sort": "desorption of a product", "process": "chemical etching, by neutral molecules or atoms in a vacuum, with no ions, light or solvent", "equation": "(*Ge)₂GeI₂ → the surface without it + GeI₂(g)", "notation": "A star marks an atom that is bound to the rest of the solid, a dot a dangling bond, and (g) one molecule or atom in the gas.", "surface": "Ge(111), with one H on each top Ge atom. On the reacting Ge atom, I took the place of H. The surface had already been through (*Ge)₃GeI + HI(g) → (*Ge)₂GeI₂ + *GeH. Each earlier step gave the lowest such product that a search found, whatever its barrier.", "series": [{"series": "A surface atom desorbs with its end groups (the atom's end groups: I₂; the atom's bonds to the solid: 2; the earlier steps: 1 × HI; what leaves with it: I₂)", "what_changes": "the surface and its site", "here": "Ge(111), with one H on each top Ge atom; site 1; (*Ge)₂GeI₂"}, {"series": "A surface atom desorbs with its end groups (the surface: Ge(111), with one H on each top Ge atom; the site: 1; the atom's end groups: X₂; the atom's bonds to the solid: 2; the earlier steps: 1 × HX; what leaves with it: X₂)", "what_changes": "the halogen X", "here": "I"}], "method": {"slab": "The slab was cut from the bulk crystal, with 3 bilayers and an H-capped back. The lowest bilayer and its H are held. For this record DFT relaxed all but the 27 held atoms of the slab's 74 (Ge₅₄H₁₈I₂), in a periodic cell of 12.00 by 12.00 Å at 120° (1.25 nm²) that is 25 Å high.", "dft": "Plane-wave PAW DFT, with a cutoff of 510 eV (around which the plane waves fade out), a 2×2 mesh of k-points shifted from Γ by 0.5 and 0.5 of a step, Gaussian smearing of 0.01 eV and a dipole correction. Each gas is one molecule in a box, at the same cutoff. Structures were converged on r²SCAN+rVV10's own forces, to 0.03 eV/Å unless a doubt says otherwise, by our optimiser, in which a learned potential only chooses the next point. Each energy is then a single point with a search for lower electronic states, magnetic ones included. The values in HSE06-D3(BJ), rev-vdW-DF2 and RPBE are such single points on r²SCAN+rVV10's structures, and not those methods' own minima or saddles. RPBE has no dispersion term, so can put a state that dispersion binds, as it does a large adsorbed molecule, far too high.", "search": "Paths were searched with the potential PET-MAD (PET-MAD-S 1.6, learned from r²SCAN without spin), with D3(BJ) added. From 2 choices of reacting atoms it relaxed 285 poses with the bonds half made, tried to climb from 5 of them to saddles, and drove the bonds from 30 other starts, and found 34 paths, repeats included. The choices were of these sorts: directly; with its two neighbours drawn together. 3 of the lowest paths were then tried in DFT. The record gives the lowest, preferring those without side reactions. Each saddle has a negative curvature in DFT, and was followed down on both sides. A lower path, or another reaction altogether, may exist. Beside those counts, a second search from 24 new starts, with another learned potential, offered DFT two further paths. The path that is given came from it. The lowest product was also sought by a second search, from new starts.", "zero_point_terms": "They are harmonic, from the vibrations of 15 atoms at and around the reacting bonds, with all the others held."}, "known_errors": ["Against seven measured activation energies of eliminations from silanes, halodisilanes and germanes in the gas, r²SCAN+rVV10 with zero-point terms was off by 0.18 eV on average (8%), and missed our mark on the changes between like reactions (0.28 eV off, or about 100% of their mean size). On those molecules ωB97M-V (7%) and CCSD(T) (5%) met our marks. Taking SiF₂, SiCl₂, GeCl₂ or GeBr₂ out of a whole dimer on a perfect (100) terrace needed about twice the energy that their measured desorption temperatures imply (2.1 eV or 93% more, for an assumed prefactor of 10¹⁴ per second), which missed our mark, so a real face probably loses them by another route.", "In a random 44 steps with a whole barrier, a harder search from another seed moved that by a mean 0.04 eV (3%), and lowered no highest saddle by over 0.05 eV, but in two it found only a barrier 0.3 or 0.5 eV (5 or 48%) higher. Of eight with a partial or stray path, it lowered one by 1.05 eV (75% of those barriers' mean). Of 11 with no barrier, it gave a saddle in one. ", "Energies are electronic ones, extrapolated to no smearing, with no zero-point, thermal or entropy terms and no spin–orbit coupling. They hold for this slab and coverage, and the slab's size wasn't varied for this case.", "A surface that earlier steps prepared may not be in its lowest form. "], "doubts": ["Some of these results are doubtful; see the notes after them."], "reacting_bonds": {"mechanism_searched": "The reacting Ge atom and its I₂ are drawn away from every atom that holds them.", "site_and_mechanism": "with its two neighbours drawn together", "bonds_to_break": ["Ge46–Ge39", "Ge46–Ge40"], "pairs_that_the_search_drew_together": ["Ge39–Ge40"]}, "outcome": "One saddle was found on the path. The step's largest rise is from the surface before the step to the products apart. The path's end is barely a minimum, and would hardly last.", "values": [{"quantity": "barrier", "definition": "The energy of the saddle less that of the surface before the step.", "eV": {"HSE06-D3(BJ)": 1.57, "rev-vdW-DF2": 0.91, "RPBE": 0.69}, "zero_point_term_to_add_eV": {"r²SCAN+rVV10": -0.06}}, {"quantity": "reverse barrier", "definition": "The energy of the saddle less that of the path's end.", "eV": {"r²SCAN+rVV10": 0.0, "HSE06-D3(BJ)": 0.0, "rev-vdW-DF2": 0.0, "RPBE": -0.01}, "agreement": "The slab's 3 methods with dispersion span 0.00 eV.", "zero_point_term_to_add_eV": {"r²SCAN+rVV10": -0.01}}, {"quantity": "largest rise", "definition": "Each method's own largest rise from one state to a later one, between the reactants and the products, among the states that it calculated. In r²SCAN+rVV10 it's from the surface before the step to the products apart.", "eV": {"r²SCAN+rVV10": 2.1, "HSE06-D3(BJ)": 2.55, "rev-vdW-DF2": 1.46, "RPBE": 0.7}, "agreement": "The slab's 3 methods with dispersion span 1.09 eV, or 52% of r²SCAN+rVV10's value.", "zero_point_term_to_add_eV": {"r²SCAN+rVV10": -0.06}}, {"quantity": "reaction energy", "definition": "The energy of the products apart less that of the surface before the step. It's negative where the step releases energy. The surface after is the lowest of 2 relaxed forms.", "eV": {"r²SCAN+rVV10": 2.1, "HSE06-D3(BJ)": 2.55, "rev-vdW-DF2": 1.46, "RPBE": 0.32}, "agreement": "The slab's 3 methods with dispersion agree on the sign, and span 1.09 eV, or 52% of r²SCAN+rVV10's value. RPBE, without dispersion, has the same sign as r²SCAN+rVV10.", "zero_point_term_to_add_eV": {"r²SCAN+rVV10": -0.06}}, {"quantity": "reaction energy before anything leaves", "definition": "The energy of the path's end less that of the surface before the step. In r²SCAN+rVV10 the path's end lies 0.19 eV above the lowest adsorbed product found.", "eV": {"HSE06-D3(BJ)": 1.57, "rev-vdW-DF2": 0.91, "RPBE": 0.7}, "zero_point_term_to_add_eV": {"r²SCAN+rVV10": -0.05}}, {"quantity": "desorption energy of what leaves", "definition": "The energy of the products apart less that of the path's end. It includes the surface's relaxation afterwards, and no barrier to it was searched for. In r²SCAN+rVV10 the path's end lies 0.19 eV above the lowest adsorbed product found.", "eV": {"HSE06-D3(BJ)": 0.98, "rev-vdW-DF2": 0.54, "RPBE": -0.38}, "zero_point_term_to_add_eV": {"r²SCAN+rVV10": -0.01}}, {"quantity": "reaction energy to the lowest adsorbed product found", "definition": "The energy of a lower form of the path's end less that of the surface before the step. DFT had met it in this case's searches, and relaxed it again, but no path to it is given. The atoms that are to leave lie up to 6.1 Å from their places at the path's end, and the others up to 0.3 Å. From that end to this form, Ge46–H67 goes from 3.11 to 1.86 Å.", "eV": {"r²SCAN+rVV10": 1.3, "HSE06-D3(BJ)": 1.47, "rev-vdW-DF2": 0.69, "RPBE": 0.32}, "agreement": "The slab's 3 methods with dispersion agree on the sign, and span 0.78 eV, or 60% of r²SCAN+rVV10's value. RPBE, without dispersion, has the same sign as r²SCAN+rVV10.", "zero_point_term_to_add_eV": {"r²SCAN+rVV10": -0.07}}, {"quantity": "desorption energy from the lowest adsorbed product found", "definition": "The energy of the products apart less that of this adsorbed product. It includes the surface's relaxation afterwards, and no barrier to it was searched for. It ends at the path's own surface after the step.", "eV": {"r²SCAN+rVV10": 0.8, "HSE06-D3(BJ)": 1.08, "rev-vdW-DF2": 0.76, "RPBE": 0.0}, "agreement": "The slab's 3 methods with dispersion agree on the sign, and span 0.32 eV, or 40% of r²SCAN+rVV10's value.", "zero_point_term_to_add_eV": {"r²SCAN+rVV10": 0.01}}], "rate_constants": {"about": "log₁₀ of rates in s⁻¹ over one saddle at one site, by harmonic transition-state theory. Each takes its method's energies, and r²SCAN+rVV10's quantum vibrations of the atoms that the zero-point terms cover, with those under 50 cm⁻¹ raised to that. The spread is that of the methods with dispersion. It isn't the whole error, since tunnelling, other paths, anharmonic motion and the other atoms' entropy are left out. None is given where a barrier is too low for the theory, or from a molecule that the method binds by under 3kT. They haven't been checked against measurements, and aren't rates of growth or etching.", "tables": [{"of": "From the surface before the step over the saddle. The products lie above this saddle, so the whole step can be far slower.", "rates": [{"celsius": 25, "log10_per_second": {"r²SCAN+rVV10": -10.9, "HSE06-D3(BJ)": -12.1, "rev-vdW-DF2": -1.1, "RPBE": 2.7}, "spread_in_decades": 11.0}, {"celsius": 250, "log10_per_second": {"r²SCAN+rVV10": -0.2, "HSE06-D3(BJ)": -0.9, "rev-vdW-DF2": 5.4, "RPBE": 7.6}, "spread_in_decades": 6.3}, {"celsius": 600, "log10_per_second": {"r²SCAN+rVV10": 5.5, "HSE06-D3(BJ)": 5.1, "rev-vdW-DF2": 8.9, "RPBE": 10.2}, "spread_in_decades": 3.8}]}]}, "notes": ["A separate search over sites and conformers found no product of this equation alone that lies more than 0.05 eV below this path's.", "The first search's path had its top at +1.60 eV from the surface before the step in r²SCAN+rVV10, and a saddle at which none of the step's bonds was clearly changing. So the search was repeated from another seed. This record gives the second path. The first's reaction energy is +2.11 eV."], "states": {"about": "All of these are r²SCAN+rVV10's, unless a key names another method. An atom's number is its place in the cell, and a bonded neighbour is any atom within about 1.3 times the sum of the covalent radii, which at a saddle can be a mere contact. Energies count from the surface before the step, with any arriving gas far away. An imaginary wavenumber is from DFT's curvature along a direction that the optimiser's model gave, so its size is a lower limit. Stiff vibrations are the harmonic ones above 1300 cm⁻¹, of the atoms around the reacting bonds alone. Bader's charges are left out where their basins were doubtful, and on a slab with covalent bonds between like atoms, where their signs can mislead. Löwdin's are on another scale, and are too positive by the electrons that their orbitals miss, as their mean shows. A slab's gap and edges are those of the whole thin slab at its k-points, surface states and underside included, so they aren't the material's own. Those points omit Γ, so they can overstate even the slab's gap, and serve only to compare states. Where a molecule has no bound empty level, its LUMO is a state of its box. The dipole is the whole cell's, and is positive where its positive end is on top.", "in_order": [{"state": "the surface before the step", "is": "a minimum", "energy_eV": 0.0, "lengths_Å": {"Ge46–Ge39": 2.51, "Ge46–Ge40": 2.51, "Ge39–Ge40": 4.07}, "stiff_vibrations_per_cm": [2050, 2054, 2098, 2099], "bonded_neighbours_Å": {"Ge39": "Ge54 2.44, Ge48 2.44, Ge46 2.51, Ge30 2.51", "Ge40": "Ge50 2.44, Ge49 2.44, Ge46 2.51, Ge31 2.51", "Ge46": "Ge40 2.51, Ge39 2.51, I73 2.58, I72 2.63"}, "loewdin_charges_e": {"Ge39": 0.01, "Ge40": 0.01, "Ge46": 0.22, "mean of all atoms": 0.03}, "gap_eV": {"r²SCAN+rVV10": 1.03, "HSE06-D3(BJ)": 1.42}, "band_edges_from_the_vacuum_eV": {"r²SCAN+rVV10": {"highest_filled": -5.13, "lowest_empty": -4.1}, "HSE06-D3(BJ)": {"highest_filled": -5.31, "lowest_empty": -3.89}}, "dipole_e_Å": -0.3}, {"state": "the path's start", "is": "a minimum", "energy_eV": 0.0, "lengths_Å": {"Ge46–Ge39": 2.51, "Ge46–Ge40": 2.51, "Ge39–Ge40": 4.07}}, {"state": "the saddle", "is": "a saddle", "lengths_Å": {"Ge46–Ge39": 4.16, "Ge46–Ge40": 3.31, "Ge39–Ge40": 3.43}, "imaginary_wavenumber_per_cm": 10, "stiff_vibrations_per_cm": [1993, 2036, 2065, 2068], "bonded_neighbours_Å": {"Ge39": "Ge48 2.44, Ge30 2.45, Ge54 2.52", "Ge40": "Ge49 2.43, Ge31 2.45, Ge50 2.53", "Ge46": "I72 2.58, I73 2.60"}, "loewdin_charges_e": {"Ge39": 0.01, "Ge40": -0.03, "Ge46": 0.23, "mean of all atoms": 0.03}, "gap_eV": {"r²SCAN+rVV10": 0.15, "HSE06-D3(BJ)": 0.38}, "dipole_e_Å": -0.35}, {"state": "the path's end", "is": "a minimum", "lengths_Å": {"Ge46–Ge39": 4.17, "Ge46–Ge40": 3.32, "Ge39–Ge40": 3.41}, "stiff_vibrations_per_cm": [1999, 2039, 2064, 2069], "bonded_neighbours_Å": {"Ge39": "Ge48 2.44, Ge30 2.45, Ge54 2.52", "Ge40": "Ge49 2.43, Ge31 2.45, Ge50 2.53", "Ge46": "I72 2.59, I73 2.60"}, "loewdin_charges_e": {"Ge39": 0.01, "Ge40": -0.03, "Ge46": 0.23, "mean of all atoms": 0.03}, "gap_eV": {"r²SCAN+rVV10": 0.14, "HSE06-D3(BJ)": 0.36}, "dipole_e_Å": -0.36}, {"state": "the surface after the step", "is": "a minimum", "lengths_Å": {"Ge39–Ge40": 3.36}, "stiff_vibrations_per_cm": [2021, 2024, 2037, 2042], "bonded_neighbours_Å": {"Ge39": "Ge48 2.43, Ge30 2.44, Ge54 2.53", "Ge40": "Ge49 2.43, Ge31 2.45, Ge50 2.53"}, "loewdin_charges_e": {"Ge39": 0.01, "Ge40": 0.0, "mean of all atoms": 0.03}, "gap_eV": {"r²SCAN+rVV10": 0.14, "HSE06-D3(BJ)": 0.39}, "band_edges_from_the_vacuum_eV": {"r²SCAN+rVV10": {"highest_filled": -4.87, "lowest_empty": -4.73}, "HSE06-D3(BJ)": {"highest_filled": -5.0, "lowest_empty": -4.61}}, "dipole_e_Å": -0.02}, {"state": "the leaving gas", "is": "a molecule of GeI₂", "bonded_neighbours_Å": {"Ge46": "I73 2.56, I72 2.56"}, "loewdin_charges_e": {"Ge46": 0.28, "mean of all atoms": 0.04}, "homo_lumo_gap_eV": {"r²SCAN+rVV10": 2.64, "HSE06-D3(BJ)": 3.25}}]}, "structures": {"about": "Positions in Å of the reacting groups and the atoms that hold them, with the vacuum along +z. The minima and saddles are r²SCAN+rVV10's. The slab is periodic in its plane, so two bonded atoms may be printed a cell apart.", "the path's start": "Ge30 4.02 4.66 11.72; Ge31 5.97 8.05 11.72; Ge39 4.08 4.53 14.23; Ge40 6.11 8.06 14.23; Ge46 4.65 6.55 15.61; Ge48 6.10 3.30 14.82; Ge49 8.19 6.92 14.82; Ge50 6.04 10.40 14.90; Ge54 2.02 3.43 14.90; I72 6.12 5.71 17.62; I73 2.93 7.53 17.26", "the saddle": "Ge30 4.03 4.64 11.64; Ge31 5.99 8.05 11.64; Ge39 4.17 4.85 14.07; Ge40 5.87 7.83 14.09; Ge46 4.02 7.96 16.83; Ge48 6.04 3.48 14.82; Ge49 7.98 6.89 14.84; Ge50 5.99 10.25 14.80; Ge54 2.11 3.61 14.83; I72 5.20 5.91 17.88; I73 1.89 7.99 18.32", "the path's end": "Ge30 4.03 4.64 11.64; Ge31 6.00 8.05 11.65; Ge39 4.16 4.86 14.08; Ge40 5.85 7.83 14.09; Ge46 3.96 8.00 16.81; Ge48 6.03 3.48 14.82; Ge49 7.96 6.89 14.84; Ge50 5.98 10.25 14.80; Ge54 2.11 3.61 14.83; I72 5.07 5.89 17.81; I73 1.84 8.08 18.33"}, "notes_on_the_results": {"doubts": ["At the saddle none of the step's own bonds is clearly forming or breaking: each is either well beyond a bond's length or little changed by the unstable mode, in which I72 moves most. So it's either a very loose saddle or that of another motion on the way, such as a group's turning. Values that rest on it are this path's, and a better path may lie lower."]}, "run_times": ["r²SCAN+rVV10 relaxation, with the learned potential PET-MAD choosing the steps, 11 runs (71 to 74 atoms): 49 to 705 s each on 16 vCPUs (AMD EPYC, AMD EPYC 9755, Intel Xeon).", "r²SCAN+rVV10 single point, with a search for lower electronic states, 21 runs (71 to 74 atoms): 120 to 822 s each on 16 vCPUs (AMD EPYC, AMD EPYC 9755, Intel Xeon).", "search for the lowest product with the learned potential PET-MAD and D3(BJ), 2 runs (74 atoms): 112 to 132 s each on 16 vCPUs (AMD EPYC).", "r²SCAN+rVV10 relaxation of a molecule in the DFT code, with the learned potential PET-MAD choosing the steps, 3 runs (2 to 3 atoms): 13 to 22 s each on 8 vCPUs (AMD EPYC, AMD EPYC 9755).", "r²SCAN+rVV10 single point of a molecule in the DFT code, with a search for lower electronic states, 3 runs (2 to 3 atoms): 13 to 30 s each on 8 vCPUs (AMD EPYC, AMD EPYC 9755).", "relaxations with the learned potential PET-MAD and D3(BJ) (74 atoms): 116 s on 8 vCPUs (AMD EPYC).", "search for the step's paths with the learned potential PET-MAD and D3(BJ), 2 runs (74 atoms): 799 to 1,600 s each on 16 vCPUs (AMD EPYC, Intel Xeon).", "starts for a second search with the learned potential PET-MAD and D3(BJ), 2 runs (74 atoms): 79 to 141 s each on 8 vCPUs (AMD EPYC, Intel Xeon).", "searches for saddles and their ends with a learned potential, and not DFT, 2 runs (74 atoms): 14 to 17 s each on one shared H100.", "single points on a second search's paths with the learned potential PET-MAD and D3(BJ), 2 runs (74 atoms): 28 to 45 s each on 4 vCPUs (AMD EPYC).", "r²SCAN+rVV10 search for saddles and their ends in the DFT code, with the learned potential PET-MAD choosing the steps, 2 runs (74 atoms): 3,935 to 4,263 s each on 16 vCPUs (Intel Xeon).", "first guesses at the step's saddles with the learned potential PET-MAD and D3(BJ) (74 atoms): 223 s on 16 vCPUs (AMD EPYC).", "relaxations with a learned potential, and not DFT (71 atoms): 5 s on one shared H100.", "checks of the proposed structures with the learned potential PET-MAD and D3(BJ) (74 atoms): 19 s on 8 vCPUs (Intel Xeon).", "rev-vdW-DF2 single point of a molecule in the DFT code, with a search for lower electronic states, 2 runs (3 atoms): 15 to 17 s each on 8 vCPUs (AMD EPYC, AMD EPYC 9755).", "RPBE single point of a molecule in the DFT code, with a search for lower electronic states, 2 runs (3 atoms): 8 to 11 s each on 8 vCPUs (AMD EPYC, AMD EPYC 9755).", "HSE06-D3(BJ) single point of a molecule in the DFT code, with a search for lower electronic states, 2 runs (3 atoms): 21 to 26 s each on 8 vCPUs (AMD EPYC, AMD EPYC 9755).", "rev-vdW-DF2 single point, with a search for lower electronic states, 2 runs (74 atoms): 218 to 329 s each on 16 vCPUs (AMD EPYC 9755, Intel Xeon).", "RPBE single point, with a search for lower electronic states, 2 runs (74 atoms): 182 to 271 s each on 16 vCPUs (AMD EPYC 9755, Intel Xeon).", "HSE06-D3(BJ) single point, with a search for lower electronic states, 2 runs (74 atoms): 21 to 25 s each on one H100.", "rev-vdW-DF2 single points on 5 structures in the DFT code, with a search for lower electronic states (74 atoms): 644 s on 16 vCPUs (AMD EPYC).", "RPBE single points on 5 structures in the DFT code, with a search for lower electronic states (74 atoms): 585 s on 16 vCPUs (AMD EPYC).", "HSE06-D3(BJ) single points on 5 structures in the DFT code, with a search for lower electronic states (74 atoms): 239 s on one H100.", "r²SCAN+rVV10 force constants by finite differences in the DFT code, 10 runs (71 to 74 atoms): 800 to 5,731 s each on 16 vCPUs (AMD EPYC, AMD EPYC 9755, Intel Xeon, Intel Xeon 6975P-C).", "r²SCAN+rVV10 force constants by finite differences in the DFT code, 2 runs (3 atoms): 47 to 63 s each on 8 vCPUs (AMD EPYC, AMD EPYC 9755).", "rev-vdW-DF2 single points on 3 structures in the DFT code, with a search for lower electronic states (74 atoms): 268 s on 16 vCPUs (AMD EPYC).", "RPBE single points on 3 structures in the DFT code, with a search for lower electronic states (74 atoms): 458 s on 16 vCPUs (Intel Xeon).", "HSE06-D3(BJ) single points on 3 structures in the DFT code, with a search for lower electronic states (74 atoms): 217 s on one H100."]}